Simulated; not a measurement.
{"formula": "KGdGeS4", "space_group": "P2_1", "property": "spontaneous polarisation and its reversal", "method": {"name": "r²SCAN+rVV10, by the Berry phase along a path from a relaxed non-polar structure, at 0 K", "program": "The DFT code, with our own scripts for that structure, the path, the branch and the barrier", "known_error": "In our tests on 22 ferroelectric phases, the polarisation at 0 K was typically 28% from the one measured at finite temperature and usually too high, by half or more in all five with barriers under 5 meV per atom. At worst it was 6.6 times the measured one in SrBi₂Ta₂O₉ and 3.5 times in Sn₂P₂S₆, or 1.9 and 2.3 times other published values, which we took up only after seeing those misses. No measurement tests the barrier or the field."}, "notes": ["The polarisation is the change from the reference, a non-polar structure halfway to the reversed crystal, on the one branch that the Berry phase follows over 6 points of a path from there to the crystal, which are interpolated and not relaxed. It is the charge that this route carries, and one that moves other atoms, or turns whole molecules, can give another size or the opposite sign.", "The reference was relaxed with its symmetry held, and is given with its own axes, origin and order of sites.", "The shifts of the crystal's sites run from the reference to the crystal, and are measured from the mean of the S atoms.", "The reference is the top of the path. Another route could be easier.", "The ideal field comes from the path's steepest slope of the energy against the polarisation, with the whole crystal turning over at once. Real crystals switch at far lower fields, by moving the walls between domains, if they don't break down first.", "Of six far references that were found, DFT was given only the two that a learned potential, PET-OMat, chose after relaxing each itself. No value here is the potential's.", "The remaining notes are on the crystal's structure and ground state.", "The gap in r²SCAN+rVV10 is typically 20 to 30% too narrow, by our tests.", "r²SCAN+rVV10 can choose the wrong magnetic order, or give one to a crystal that really has none."], "caution": "Some of these results are doubtful; see the notes after them.", "structure": {"cell": {"a": 6.497, "b": 6.655, "c": 8.528, "beta": 107.82}, "sites": [["K", "2a", 0.2378, 0, 0.437], ["Gd", "2a", 0.2701, 0.0151, 0.9472], ["Ge", "2a", 0.2788, 0.4811, 0.1794], ["S", "2a", 0.0785, 0.4787, 0.3428], ["S", "2a", 0.0707, 0.4206, 0.9252], ["S", "2a", 0.4726, 0.7418, 0.7749], ["S", "2a", 0.4847, 0.7519, 0.2085]], "relaxed_in": "r²SCAN+rVV10", "starting_structure": "a calculated one from the Materials Project"}, "values": {"spontaneous_polarisation_μC_per_cm2": 10.8, "switching_barrier_upper_bound_meV_per_atom": 9.7, "polar_well_depth_upper_bound_meV_per_atom": 9.7, "ideal_switching_field_upper_bound_MV_per_cm": 8.9, "its_components_along_the_axes_μC_per_cm2": {"b": 10.8}, "quanta_between_branches_μC_per_cm2": {"b": 30.4}, "shifts_along_the_polarisation_Å": {"K": 0.18, "Gd": 0.28, "Ge": 0.05, "S1": 0.04, "S2": -0.35, "S3": 0.17, "S4": 0.15}, "reference_band_gap_eV": 2.43, "reference_energy_above_the_crystal_meV_per_atom": 9.7, "reference_structure": {"space_group": "P2_1/m", "cell": {"a": 6.481, "b": 6.602, "c": 8.553, "beta": 107.75}, "sites": [["K", "2e", 0.2413, 0.25, 0.4389], ["Gd", "2e", 0.271, 0.25, 0.946], ["Ge", "2e", 0.7233, 0.25, 0.821], ["S", "2e", 0.922, 0.25, 0.6567], ["S", "2e", 0.9283, 0.25, 0.0792], ["S", "4f", 0.4939, 0.5068, 0.7832]]}}, "ground_state": {"method": "r²SCAN+rVV10", "program": "dft", "energy_above_hull_meV_per_atom": 0, "magnetic_order": "antiferromagnetic", "kind_of_order_is_decided_in_this_method": false}, "notes_on_the_results": {"notes": ["The path has a gap at every point that was calculated.", "The search went on to far references, which take a large shear, or a shift of over 1.2 Å for some atom or 0.56 Å as a root mean square. Their paths' values are printed only for comparison, since a real crystal may well not switch by so long a route.", "A far one, in space group P2_12_12, lies 360 meV per atom above the crystal. Its unrelaxed path's barrier is 360 meV per atom, and it carries 71.6 μC/cm².", "A far one, in space group P2_12_12, lies 80.0 meV per atom above the crystal. Its unrelaxed path's barrier is 396 meV per atom, and it carries 49.9 μC/cm².", "The remaining notes are on the crystal's structure and ground state.", "The magnetic order is undecided, since the lowest states are too close to rank with confidence.", "The gap depends on the order: in r²SCAN+rVV10 and on the same k-points, another state, with a net moment of 7.0 μB per formula unit, has a gap that is 0.08 eV narrower."]}, "run_times": {"this_property": ["r²SCAN+rVV10 relaxation, 5 runs (14 atoms, spin-polarised): from 16 s (24 k-points, 2 steps) to 48 s (36 k-points, 12 steps) on 16 vCPUs (AMD EPYC), summing to 2.4 min.", "r²SCAN+rVV10 single point, 3 runs (14 atoms, spin-polarised): from 22 s to 28 s (both of those: 96 k-points) on 16 vCPUs (AMD EPYC), summing to 74 s.", "r²SCAN+rVV10 single point with band energies, 8 runs (14 atoms, spin-polarised): from 21 s (120 k-points, bands at 20 k-points) to 67 s (96 k-points, bands at 131 k-points) on 16 vCPUs (AMD EPYC), summing to 4.9 min.", "r²SCAN+rVV10 single point with Berry-phase polarisation, 25 runs (14 atoms, 48 k-points, spin-polarised): 74 s to 2.8 min each on 16 vCPUs (AMD EPYC), summing to 47 min.", "The learned potential PET-OMat, screening of polarisation-switching paths (14 atoms, 6 paths): 33 s on 4 vCPUs (AMD EPYC).", "Together these used 15 vCPU-hours."]}}